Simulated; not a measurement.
{"formula": "Fr2KMnF6", "space_group": "I4/mmm", "property": "magnetocrystalline anisotropy and orbital moments", "method": {"name": "r²SCAN with spin–orbit coupling, in the projected form, by second variation", "program": "dft", "known_error": "Our tests hardly cover such a crystal, and so don't give its error. r²SCAN has no unique form for spins that can tilt. On 60 random magnets with small cells, in the DFT code but with older PAW data and coarser k-meshes, the spin–orbit part in its multicollinear form, which we trust less, differed from the projected form's by a median of 21%, and had the other sign for 6. In the projected form, second variation came within 10% of self-consistent runs for 56 of the 58 of those that had both."}, "notes": ["These values belong to the calculated collinear order, which may well not be the real one, and another order would have others.", "The anisotropy field is 2K/M, the magnetic hardness is √(K/μ₀M²), and the bound on the energy product is for a coercivity as large as that field.", "With so heavy an element, second variation can be a third off a self-consistent result.", "None of the insulators with first-row d³ or high-spin d⁵ ions that we set against measurement had a measured anisotropy over 0.3 meV per magnetic atom. Where the calculated one was larger, PBE and r²SCAN have differed by as much as a factor of two or three.", "The anisotropy is for 0 K, and includes the dipolar energy. We haven't tested the orbital moments against measurements.", "An element's sites are numbered as they come in the structure.", "The remaining notes are on the crystal's structure and ground state.", "Nearly all the compounds of Fr from which the hull is built are copies of like elements' compounds, so a missing competing phase is likelier than usual.", "In our tests on five chlorides and bromides, the gap in r²SCAN with a U was up to 1.5 eV too narrow. We have tested no fluoride, whose gap may be several eV too narrow.", "r²SCAN+U can choose the wrong magnetic order, or give one to a crystal that really has none."], "caution": "Some of these results are doubtful; see the notes after them.", "structure": {"cell": {"a": 6.37, "c": 9.421}, "sites": [["Fr", "4d", 0, 0.5, 0.25], ["K", "2a", 0, 0, 0], ["Mn", "2b", 0, 0, 0.5], ["F", "4e", 0, 0, 0.2754], ["F", "8h", 0.2915, 0.2915, 0]], "relaxed_in": "r²SCAN+U (U = 1.7 eV on Mn)", "starting_structure": "a guess, made by putting other elements into another crystal's structure, with its cell estimated from like compounds, by learned potentials and a fit to DFT's volumes"}, "values": {"anisotropy_constant_MJ_per_m3": 0.61, "anisotropy_energy_meV_per_magnetic_atom": 0.72, "easy_axis": "c", "direction_is_clear_of_the_known_error": null, "anisotropy_field_T": 6.2, "magnetic_hardness_parameter": 3.58, "bound_on_the_energy_product_kJ_per_m3": 12, "spin_magnetisation_T": 0.24, "orbital_moments_μB": {"spins along c": {"Mn": -0.027}, "spins along a": {"Mn": -0.004}}}, "ground_state": {"method": "r²SCAN+U", "program": "dft", "energy_above_hull_meV_per_atom": 0, "magnetic_order": "ferromagnetic", "kind_of_order_is_decided_in_this_method": false}, "notes_on_the_results": {"notes": ["These values may be far off, even in sign, since it is an insulator whose Mn has 4 of one spin's d orbitals, and none of the other's, over 80% full.", "Spin–orbit coupling is added to the collinear state by second variation. In r²SCAN the spin moments within atomic spheres are Mn 3.28, F1 0.07 μB. This calculation leaves out the U, so its moments and gap differ from the ground state's. Without spin–orbit coupling, and on a rough k-mesh, the gap is about 1.3 eV.", "The easy axis comes out as c. Spins at right angles to it, along a, cost 0.72 meV per magnetic atom more, so K = 0.61 MJ/m³.", "In meV per magnetic atom, the energy along a less that along c is made of +0.72 from spin–orbit coupling in second variation and +0.00 from the dipolar fields between the atoms (without a sample's shape). Half the change in each element's spin–orbit energy is Fr +0.00, K +0.00, Mn +0.78, F −0.06. That splits what two elements cause together equally between them, and would add up to the first part if second order were exact.", "Orbital moments are means over a site's atoms, projected on orthogonalised (Löwdin) atomic orbitals, in second variation, and positive where parallel to the atom's spin.", "The dipolar part is summed over the spin density of the run without spin–orbit coupling. It leaves out each atom's field on itself, taking an atom to be all the points that lie nearest to it. With touching spheres as the atoms, it would be +0.02 meV per magnetic atom, in place of +0.00.", "In its projected form, r²SCAN sees the spin density only along the direction that is being tested, so a tilt of the spins away from that direction has no exchange field.", "The finest k-mesh has 600 points, with a smearing of 0.05 eV. The directions are compared by their free energies at that smearing. The PAW data and the cutoff, of 627 eV, are the defaults of the DFT code.", "The remaining notes are on the crystal's structure and ground state.", "The magnetic order is undecided, since the lowest states are too close to rank with confidence."]}, "run_times": {"this_property": ["r²SCAN single point (10 atoms, 75 k-points, spin-polarised): 11 s on 4 vCPUs (Intel Xeon).", "NumPy and SciPy, dipolar sum over the spin density: 7 s on 4 vCPUs (Intel Xeon).", "r²SCAN single point with force-theorem magnetic anisotropy, continued from the converged state (10 atoms, 75 k-points, 600-point k-mesh for the non-self-consistent bands, spin-polarised): 63 s on 4 vCPUs (Intel Xeon).", "Together these used 5.4 vCPU-minutes."]}}